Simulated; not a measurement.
{"formula": "CsTlFe2I8", "space_group": "P-3", "property": "altermagnetism and spin splitting", "method": {"name": "r²SCAN+U+rVV10 (U = 2.5 eV on Fe)", "program": "dft", "known_error": "Its classing of a given order agreed with a second analysis for all 137 antiferromagnets in our tests, so it is as sure as the calculated order and structure."}, "notes": ["These values belong to the calculated collinear order, which may well not be the real one, and another order would have others.", "The values leave out spin–orbit coupling.", "The remaining notes are on the crystal's structure and ground state.", "In our tests on five chlorides and bromides, the gap in r²SCAN with a U was up to 1.5 eV too narrow.", "With spin–orbit coupling a gap in r²SCAN+U+rVV10 is usually too narrow, so it needn't be nearer the real one than the gap without.", "r²SCAN+U+rVV10 can choose the wrong magnetic order, or give one to a crystal that really has none."], "caution": "The crystal's structure or ground state is in some doubt; see the notes after the results.", "structure": {"cell": {"a": 7.395, "c": 11.052}, "sites": [["Cs", "1a", 0, 0, 0], ["Tl", "1b", 0, 0, 0.5], ["Fe", "2d", "1/3", "2/3", 0.2338], ["I", "2d", "1/3", "2/3", 0.0028], ["I", "6g", -0.0074, 0.3499, 0.3048]], "relaxed_in": "r²SCAN+U+rVV10 (U = 2.5 eV on Fe)", "starting_structure": "a calculated one from the Alexandria database"}, "values": {"is_altermagnet": false, "largest_spin_moment_within_a_sphere_μB": 3.82}, "ground_state": {"method": "r²SCAN+U+rVV10", "program": "dft", "energy_above_hull_meV_per_atom": 58, "magnetic_order": "antiferromagnetic"}, "notes_on_the_results": {"notes": ["In the calculated order, spins are opposed in 2/3 of the Fe–Fe pairs at 6.70 Å and in 1/3 at 7.27 Å. The real crystal's pattern can be another.", "It isn't an altermagnet, since a translation takes one spin's atoms to the other's, which makes the two spins' bands the same at every k-point. None of the orders that were searched is one.", "The remaining notes are on the crystal's structure and ground state.", "In its magnetic order, a distortion shifts atoms by up to 0.02 Å, which is averaged out in the structure that is given.", "The ground state's band edges weren't searched for again with spin–orbit coupling, so its gap with that may be too wide."]}}